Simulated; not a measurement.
{"formula": "C19H18N2", "space_group": "P-1", "property": "relaxed structure and formation energy", "method": {"name": "r²SCAN+rVV10", "program": "dft", "known_error": "On molecular and organic crystals with hydrogen in our tests, none with a Hubbard U, it put 14 formation energies 0.1 eV per atom below their measured enthalpies, and made volumes 5% too small, on average. Its competing phases and elements may have used any of our builds. Put on one zero, their energies agreed within 0.13 meV per atom in nine of ten, but about one magnetic run in fifty ended in another state."}, "notes": ["The hull is built from a list of measured and predicted phases of these elements, in the same method. Most of those were relaxed by a learned potential and then loosely by DFT, which in a few left the potential's cell as it was.", "The formation energy leaves out zero-point energy, which matters with so much hydrogen.", "The cohesive energy is relative to free atoms, and not to free molecules.", "An organic compound can lie far above the hull and still keep, since its bonds change only over high barriers.", "The groups are judged by their atoms' distances, and leave out bonds to metals.", "A label such as C1 counts that element's sites, in the structure's order.", "The formation energy is relative to graphite, H₂ molecules and N₂ molecules.", "Our list of phases has no other structure of this formula, so none was compared.", "In a crystal of molecules, the gap in r²SCAN+rVV10 was typically 35 to 45% narrower than by G₀W₀ in our tests."], "values": {"formation_energy_eV_per_atom": -0.024, "energy_above_hull_meV_per_atom": 150, "cohesive_energy_eV_per_atom": 5.1, "band_gap_eV": 2.5, "gap_is_direct": false, "least_direct_gap_eV": 2.53, "density_g_per_cm3": 1.28, "volume_Å3_per_atom": 9.13, "magnetic_order": "none", "covalent_groups_of_non_metals_per_formula_unit": {"C19H18N2": 1}, "dimensions_of_bonding": 0, "is_polar": false, "nearest_neighbours_Å": {"C–H": 1.08, "C–N": 1.28, "C–C": 1.37}, "neighbours": {"C1, C4 and C5": "3 H at 1.09 to 1.10 Å and 1 C at 1.49 to 1.50 Å", "C2, C7, C8 and C10": "3 C at 1.37 to 1.50 Å", "C3, C6, C11, C13, C15, C17, C18 and C19": "1 H at 1.08 to 1.09 Å and 2 C at 1.37 to 1.41 Å (C–C–C 119 to 122°)", "C9, C12 and C14": "1 N at 1.32 to 1.40 Å and 2 C at 1.40 to 1.46 Å", "C16": "1 H at 1.10 Å, 1 N at 1.28 Å and 1 C at 1.46 Å (N–C–C 122°)", "H1, H2, H3, H4, H5, H6, H7, H8, H9, H10, H11, H12, H13, H14, H15, H16, H17 and H18": "1 C at 1.08 to 1.10 Å", "N1 and N2": "2 C at 1.28 to 1.40 Å (117 to 120° apart)"}, "lowest_mixture_of_other_formulas": [{"formula": "C", "share_of_atoms": 0.41}, {"formula": "CH4", "space_group": "I-43m", "share_of_atoms": 0.385, "formation_energy_eV_per_atom": -0.258, "structure_is_from": "the Materials Project"}, {"formula": "NH3", "space_group": "P2_13", "share_of_atoms": 0.205, "formation_energy_eV_per_atom": -0.365, "structure_is_from": "the Materials Project"}], "energy_above_that_mixture_meV_per_atom": 150}, "structure": {"cell": {"a": 7.336, "b": 9.382, "c": 11.071, "alpha": 80.15, "beta": 75.38, "gamma": 76.55}, "sites": [["C", "2i", 0.0787, 0.163, 0.124], ["C", "2i", 0.0937, 0.7927, 0.9328], ["C", "2i", 0.1129, 0.6714, 0.024], ["C", "2i", 0.2286, 0.8699, 0.3731], ["C", "2i", 0.2293, 0.3091, 0.3614], ["C", "2i", 0.2394, 0.5986, 0.4327], ["C", "2i", 0.2434, 0.3292, 0.4893], ["C", "2i", 0.2489, 0.7323, 0.4641], ["C", "2i", 0.2419, 0.8738, 0.8939], ["C", "2i", 0.2524, 0.4691, 0.5186], ["C", "2i", 0.2507, 0.2127, 0.5827], ["C", "2i", 0.2699, 0.2326, 0.7021], ["C", "2i", 0.2756, 0.7383, 0.5852], ["C", "2i", 0.2764, 0.4774, 0.6411], ["C", "2i", 0.2758, 0.6285, 0.0742], ["C", "2i", 0.2731, 0.1107, 0.8037], ["C", "2i", 0.2893, 0.6145, 0.6712], ["C", "2i", 0.4043, 0.8315, 0.9462], ["C", "2i", 0.4222, 0.7087, 0.0356], ["H", "2i", -0.002, 0.6096, 0.0559], ["H", "2i", 0.0348, 0.1476, 0.2264], ["H", "2i", 0.0893, 0.9431, 0.402], ["H", "2i", 0.1049, 0.3841, 0.3331], ["H", "2i", 0.1664, 0.0573, 0.0962], ["H", "2i", 0.1673, 0.2469, 0.0958], ["H", "2i", 0.2202, 0.5938, 0.3397], ["H", "2i", 0.2161, 0.1966, 0.3586], ["H", "2i", 0.2379, 0.845, 0.2788], ["H", "2i", 0.2425, 0.1038, 0.5666], ["H", "2i", 0.2845, 0.8426, 0.6111], ["H", "2i", 0.2906, 0.5305, 0.1416], ["H", "2i", 0.3082, 0.6183, 0.7645], ["H", "2i", 0.3128, 0.1326, 0.8869], ["H", "2i", 0.3398, 0.9319, 0.3687], ["H", "2i", 0.3577, 0.3311, 0.2913], ["H", "2i", 0.451, 0.3256, 0.9248], ["H", "2i", 0.4811, 0.1066, 0.0879], ["N", "2i", 0.2276, 0.9895, 0.7968], ["N", "2i", 0.2864, 0.3596, 0.7309]], "relaxed_in": "r²SCAN+rVV10", "before_relaxation": {"source": "a measured one from the Crystallography Open Database", "space_group": "P-1", "cell": {"a": 7.569, "b": 9.562, "c": 11.391, "alpha": 79.2, "beta": 76.73, "gamma": 77.51}, "sites": [["C", "2i", 0.0668, 0.1568, 0.1253], ["C", "2i", 0.1028, 0.7973, 0.9295], ["C", "2i", 0.1182, 0.6804, 0.0218], ["C", "2i", 0.2294, 0.8633, 0.3813], ["C", "2i", 0.2335, 0.3117, 0.3673], ["C", "2i", 0.2412, 0.5961, 0.4393], ["C", "2i", 0.2476, 0.3287, 0.4926], ["C", "2i", 0.2493, 0.7254, 0.4716], ["C", "2i", 0.2499, 0.8716, 0.8892], ["C", "2i", 0.2552, 0.4656, 0.5225], ["C", "2i", 0.2558, 0.213, 0.5833], ["C", "2i", 0.2718, 0.2293, 0.7001], ["C", "2i", 0.2721, 0.7278, 0.5897], ["C", "2i", 0.2737, 0.4724, 0.6419], ["C", "2i", 0.2743, 0.6384, 0.0716], ["C", "2i", 0.2759, 0.1064, 0.799], ["C", "2i", 0.2852, 0.6058, 0.6726], ["C", "2i", 0.4068, 0.8277, 0.9397], ["C", "2i", 0.4196, 0.7116, 0.0307], ["H", "2i", 0.0214, 0.6295, 0.0504], ["H", "2i", 0.0317, 0.1483, 0.2125], ["H", "2i", 0.1097, 0.9209, 0.4039], ["H", "2i", 0.1207, 0.3697, 0.3478], ["H", "2i", 0.1322, 0.065, 0.1024], ["H", "2i", 0.1451, 0.2278, 0.096], ["H", "2i", 0.2262, 0.594, 0.3609], ["H", "2i", 0.2343, 0.2119, 0.3644], ["H", "2i", 0.2431, 0.8394, 0.3011], ["H", "2i", 0.2507, 0.1221, 0.5674], ["H", "2i", 0.2785, 0.8151, 0.6118], ["H", "2i", 0.2815, 0.5599, 0.1334], ["H", "2i", 0.3018, 0.6103, 0.7501], ["H", "2i", 0.307, 0.1172, 0.8707], ["H", "2i", 0.3228, 0.9169, 0.3817], ["H", "2i", 0.3365, 0.3427, 0.3093], ["H", "2i", 0.475, 0.3171, 0.9358], ["H", "2i", 0.4953, 0.1224, 0.0885], ["N", "2i", 0.2386, 0.9861, 0.7903], ["N", "2i", 0.284, 0.3533, 0.729]]}}, "measured": ["Measured at an unlisted temperature: a = 7.569 Å, b = 9.562 Å, c = 11.391 Å, α = 79.20°, β = 76.73° and γ = 77.51° (Acta Crystallographica E, 2001; COD 2200273). The relaxed volume is 8.2% smaller. In the measured cell, the relaxed fractional coordinates put every atom but H within 0.12 Å of its measured place, and every H within 0.28 Å. A measured place of H is often rough, above all where it was found with X-rays, which hardly see H and put it too near the atom that it is bonded to."], "notes_on_the_results": {"notes": ["DFT reaches this structure both by itself and after a learned potential has taken the relaxation's first steps. No distortion of lower symmetry was looked for, except any that an order of spins or orbitals brings, so the crystal may be unstable against one.", "Its volume ends 8% smaller than in the measured structure from which it began. The calculation leaves out thermal and zero-point expansion.", "The strongest bonds, judged by their lengths, form separate C₁₉H₁₈N₂ groups, and the shortest contact between those is H–H at 2.27 Å. Between atoms other than H it is C–C at 3.35 Å.", "No moments survive from a start with parallel spins.", "The band gap is indirect, from the zone-boundary point k = (0.5, 0, 0) to a point near k = (0.2, −0.33, 0.02). The least direct gap lies at the zone-boundary point k = (0, 0.5, 0.5). Here k is in the reciprocal axes of the conventional cell."]}, "run_times": {"relaxation_and_ground_state": ["The learned potential PET-MAD, first guess at the structure, which DFT may not use (78 atoms): 80 s on 4 vCPUs (AMD EPYC).", "r²SCAN+rVV10 single point, 2 runs (78 atoms, 12 k-points, spin-polarised): 15 to 22 s each on 16 vCPUs (Intel Xeon).", "r²SCAN+rVV10 relaxation, 4 runs (78 atoms): from 15 s (18 k-points, 2 steps) to 70 s (12 k-points, 13 steps) on 16 vCPUs (Intel Xeon), summing to 2.8 min.", "r²SCAN+rVV10 single point with band energies, 2 runs (78 atoms, 18 k-points): 23 s (bands at 96 k-points) and 58 s (bands at 76 k-points) on 16 vCPUs.", "Together these used 82 vCPU-minutes."]}}